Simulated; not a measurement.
{"formula": "BaYS2", "space_group": "R-3m", "property": "orbital make-up of the electronic states", "method": {"name": "r²SCAN+rVV10, with Löwdin's projections of the states", "program": "our DFT code", "known_error": "In our tests on 61 crystals, our DFT code and VASP agreed within 0.05 eV on a centre and 1 point on a share nine times in ten, but another choice of orbitals often changes a share by 10 to 60% of itself, and typically moves a centre by 0.1 eV, or by 0.3 for an early metal's d and 0.7 for a metal's p."}, "notes": ["Our DFT code projects the states on free atoms' orbitals, made orthogonal by Löwdin's method, and our own script averages over energy, so counts and shares are approximate.", "A shell's centre is the mean energy of the middle 80% of its filled states, over all its element's atoms, and its marks are the means around their 10% and 90% points. Its count includes its share of the bonds, so a formally empty shell has one too.", "Energies are from the Fermi level, and states are counted down to −17 eV. A shell may have gaps between its marks, so its centre is a mean and needn't be a level. Weight in a distant band can pull a mark far out, and the centre too.", "Densities of states are of both spins, and are converged to about 5%, except beside narrow peaks and in dips. Those at the Fermi level are averaged over about 0.1 eV, so beside a steep edge they take in its tail.", "The rest of the states lies in shells that aren't named, such as most elements' outer s, or in no orbital, as between the atoms. Most metals' empty p shells aren't projected on, so their neighbours' counts and shares take in part of that weight.", "The empty d shell of Ba is projected on for the shares, and not for the counts.", "The d shells of Ba and Y are wide enough to take in part of the neighbours' states, so their weight in the filled states and at the Fermi level can be too high.", "These states are calculated without spin–orbit coupling, which would split Ba 5p."], "values": {"filled_shells": {"Ba 5p": {"electrons_per_atom": 6.0, "centre_eV": -14.33, "lower_mark_eV": -15.4, "upper_mark_eV": -13.1}, "Y 4d": {"electrons_per_atom": 2.0, "centre_eV": null, "lower_mark_eV": null, "upper_mark_eV": -0.3}, "S 3p": {"electrons_per_atom": 5.0, "centre_eV": -4.64, "lower_mark_eV": -5.7, "upper_mark_eV": -3.8}}, "states_at_the_fermi_level_per_eV_per_atom": 0.36, "mean_states_per_eV_per_atom_in_ranges_from_the_fermi_level": {"−1.5 to 0 eV": 0.17, "−0.3 to 0 eV": 0.32, "0 to 0.3 eV": 0.38, "0 to 1.5 eV": 0.51}, "shares_at_the_fermi_level_percent": {"Y 4d": 47, "Ba 5d": 39, "S 3p": 7, "the rest": 7}, "states_at_the_fermi_level_per_eV_per_atom_of_its_element": {"Ba 5d": 0.56, "Y 4d": 0.68, "S 3p": 0.053}}, "structure": {"cell": {"a": 4.085, "c": 21.265}, "sites": [["Ba", "3a", 0, 0, 0], ["Y", "3b", 0, 0, 0.5], ["S", "6c", 0, 0, 0.2369]], "relaxed_in": "r²SCAN+rVV10", "starting_structure": "a calculated one from the Alexandria database"}, "ground_state": {"method": "r²SCAN+rVV10", "program": "our DFT code", "energy_above_hull_meV_per_atom": 7, "magnetic_order": "none"}, "notes_on_the_results": {"notes": ["Part of Y 4d lies far down, among the s bands, which pull its lower mark down to −12.6 eV, and can pull its centre too, which comes out at −4.52 eV, so neither is given as a value.", "Within 1.5 eV of the Fermi level the density of states, per eV and atom and averaged over about 0.1 eV, is highest (0.71) at the upper end of that range. Unaveraged, it is under 0.002, as in a gap or a very light band, from about −3.33 to −1.33 eV."]}, "run_times": {"this_property": ["Our DFT code, r²SCAN+rVV10 single point with density of states, 2 runs (4 atoms, 10×10×10 k-mesh, 19×19×19 k-mesh for the density of states): 14 to 15 s each on 16 vCPUs (AMD EPYC).", "Of these, the runs added for the analysis of the shells (methods run: r²SCAN+rVV10) used 3.7 vCPU-minutes.", "Of these, the runs added for the analysis of the Fermi level (methods run: r²SCAN+rVV10) used 4.0 vCPU-minutes.", "A calculation may also rest on runs that weren't added for it."]}}